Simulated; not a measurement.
{"series": "on α-cristobalite SiO₂(101) with 4.9 single silanols per nm²: first AlH₃(NMe₃) binds at O–H and loses H as H₂; and in this step HY replaces the grafted group's H with Y, releasing H₂", "what_changes": "the molecule HY", "about": "These values are gathered from the members' own records, and the series may have further members that aren't given here. A pair of members is compared in the methods that have both. The methods disagree on it if two put it in opposite orders, each by more than any stated margin, and it's otherwise too close to tell if one is within that margin. Signs are counted likewise. A percentage is null where the mean size is within the margin. Agreement between methods doesn't show that they're right.", "quantities": [{"quantity": "the barrier from the lowest earlier minimum on the surface to the saddle, in eV", "methods_and_checks": ["Plane-wave PAW DFT on slabs in VASP 6.6.1, with no zero-point terms. A learned potential proposed the structures, r²SCAN+rVV10 converged them, and any other method is a single point on those. This sort of step missed our check against measurements. Against 4 measured apparent activation energies, of silanes with silica's OH and of water with Al–CH₃, with zero-point terms added, r²SCAN+rVV10 was off by 0.27 eV on average (31% of their mean size), and too low in 2. On the same structures the error was 0.26 eV (30%) in HSE06-D3(BJ), 0.28 eV (33%) in rev-vdW-DF2, 0.48 eV (56%) in RPBE. Of 5 differences over 0.3 eV between those cases, r²SCAN+rVV10 had the right sign in 3, and was off by 0.45 eV (55%) on average. One reference was measured in supercritical CO₂, and one is our slope through two measured rates. No barrier of a metal precursor, or on a nitride, was checked. As a rough test of energies, one molecule's ligand exchanges in r²SCAN+rVV10 released this share of a whole cycle's measured heat, which includes the film's condensation: 72% for Al₂O₃. These checks, and any counts of repeated searches, are from calculations in our DFT code, another code. On our DFT code's structures for 81 cases, VASP's barriers and energies differed from that code's by a mean 0.016 eV in r²SCAN+rVV10 (1.4% of their mean size), by 0.009 eV or less in HSE06-D3(BJ) and RPBE (under 1%), and by 0.031 eV in rev-vdW-DF2 (3%). In the 38 quickest of 64 cases that were repeated whole, r²SCAN+rVV10's values differed by a median 0.013 eV (1%). But three of those searches ended with another path or site, and had values up to fourfold, or 1.5 eV, apart. RPBE has no dispersion term, so can put a state that dispersion binds, as it does a large adsorbed molecule, far too high. The methods' agreement is therefore also counted without it."], "members": [{"member": "H₂O", "note": "Its own record lists a doubt.", "r²SCAN+rVV10": 0.45, "HSE06-D3(BJ)": 0.63, "rev-vdW-DF2": 0.53, "RPBE": 0.72}, {"member": "NH₃", "note": "Its own record lists a doubt.", "r²SCAN+rVV10": 0.47, "HSE06-D3(BJ)": 0.5, "rev-vdW-DF2": 0.48, "RPBE": 0.6}], "agreement": {"margin": 0.03, "all methods but RPBE": {"on_each_member's_sign": {"agree": 2, "disagree": 0}, "on_each_pair's_order": {"agree": 0, "disagree": 0, "too_close_to_tell": 1}}, "all methods": {"on_each_member's_sign": {"agree": 2, "disagree": 0}, "on_each_pair's_order": {"agree": 0, "disagree": 0, "too_close_to_tell": 1}}, "HSE06-D3(BJ) against r²SCAN+rVV10": {"on_each_member's_sign": {"agree": 2, "disagree": 0}, "on_each_pair's_order": {"agree": 0, "disagree": 0, "too_close_to_tell": 1}, "mean_difference": 0.105, "mean_absolute_difference_as_percent_of_the_mean_size": 22.8, "mean_absolute_difference_in_changes_between_members_as_percent_of_their_mean_size": null}, "rev-vdW-DF2 against r²SCAN+rVV10": {"on_each_member's_sign": {"agree": 2, "disagree": 0}, "on_each_pair's_order": {"agree": 0, "disagree": 0, "too_close_to_tell": 1}, "mean_difference": 0.045, "mean_absolute_difference_as_percent_of_the_mean_size": 9.8, "mean_absolute_difference_in_changes_between_members_as_percent_of_their_mean_size": null}, "RPBE against r²SCAN+rVV10": {"on_each_member's_sign": {"agree": 2, "disagree": 0}, "on_each_pair's_order": {"agree": 0, "disagree": 0, "too_close_to_tell": 1}, "mean_difference": 0.2, "mean_absolute_difference_as_percent_of_the_mean_size": 43.5, "mean_absolute_difference_in_changes_between_members_as_percent_of_their_mean_size": null}}}, {"quantity": "the largest rise on the whole way from the reactants to the products, any desorption included, in eV", "methods_and_checks": ["Plane-wave PAW DFT on slabs in VASP 6.6.1, with no zero-point terms. A learned potential proposed the structures, r²SCAN+rVV10 converged them, and any other method is a single point on those. This sort of step missed our check against measurements. Against 4 measured apparent activation energies, of silanes with silica's OH and of water with Al–CH₃, with zero-point terms added, r²SCAN+rVV10 was off by 0.27 eV on average (31% of their mean size), and too low in 2. On the same structures the error was 0.26 eV (30%) in HSE06-D3(BJ), 0.28 eV (33%) in rev-vdW-DF2, 0.48 eV (56%) in RPBE. Of 5 differences over 0.3 eV between those cases, r²SCAN+rVV10 had the right sign in 3, and was off by 0.45 eV (55%) on average. One reference was measured in supercritical CO₂, and one is our slope through two measured rates. No barrier of a metal precursor, or on a nitride, was checked. As a rough test of energies, one molecule's ligand exchanges in r²SCAN+rVV10 released this share of a whole cycle's measured heat, which includes the film's condensation: 72% for Al₂O₃. These checks, and any counts of repeated searches, are from calculations in our DFT code, another code. On our DFT code's structures for 81 cases, VASP's barriers and energies differed from that code's by a mean 0.016 eV in r²SCAN+rVV10 (1.4% of their mean size), by 0.009 eV or less in HSE06-D3(BJ) and RPBE (under 1%), and by 0.031 eV in rev-vdW-DF2 (3%). In the 38 quickest of 64 cases that were repeated whole, r²SCAN+rVV10's values differed by a median 0.013 eV (1%). But three of those searches ended with another path or site, and had values up to fourfold, or 1.5 eV, apart. RPBE has no dispersion term, so can put a state that dispersion binds, as it does a large adsorbed molecule, far too high. The methods' agreement is therefore also counted without it."], "members": [{"member": "H₂O", "note": "Its own record lists a doubt.", "r²SCAN+rVV10": 0.45, "HSE06-D3(BJ)": 0.63, "rev-vdW-DF2": 0.53, "RPBE": 0.72}, {"member": "NH₃", "note": "Its own record lists a doubt.", "r²SCAN+rVV10": 0.47, "HSE06-D3(BJ)": 0.5, "rev-vdW-DF2": 0.48, "RPBE": 0.6}], "agreement": {"margin": 0.03, "all methods but RPBE": {"on_each_member's_sign": {"agree": 2, "disagree": 0}, "on_each_pair's_order": {"agree": 0, "disagree": 0, "too_close_to_tell": 1}}, "all methods": {"on_each_member's_sign": {"agree": 2, "disagree": 0}, "on_each_pair's_order": {"agree": 0, "disagree": 0, "too_close_to_tell": 1}}, "HSE06-D3(BJ) against r²SCAN+rVV10": {"on_each_member's_sign": {"agree": 2, "disagree": 0}, "on_each_pair's_order": {"agree": 0, "disagree": 0, "too_close_to_tell": 1}, "mean_difference": 0.105, "mean_absolute_difference_as_percent_of_the_mean_size": 22.8, "mean_absolute_difference_in_changes_between_members_as_percent_of_their_mean_size": null}, "rev-vdW-DF2 against r²SCAN+rVV10": {"on_each_member's_sign": {"agree": 2, "disagree": 0}, "on_each_pair's_order": {"agree": 0, "disagree": 0, "too_close_to_tell": 1}, "mean_difference": 0.045, "mean_absolute_difference_as_percent_of_the_mean_size": 9.8, "mean_absolute_difference_in_changes_between_members_as_percent_of_their_mean_size": null}, "RPBE against r²SCAN+rVV10": {"on_each_member's_sign": {"agree": 2, "disagree": 0}, "on_each_pair's_order": {"agree": 0, "disagree": 0, "too_close_to_tell": 1}, "mean_difference": 0.2, "mean_absolute_difference_as_percent_of_the_mean_size": 43.5, "mean_absolute_difference_in_changes_between_members_as_percent_of_their_mean_size": null}}}, {"quantity": "the saddle's energy from the gas, in eV", "methods_and_checks": ["Plane-wave PAW DFT on slabs in VASP 6.6.1, with no zero-point terms. A learned potential proposed the structures, r²SCAN+rVV10 converged them, and any other method is a single point on those. This sort of step missed our check against measurements. Against 4 measured apparent activation energies, of silanes with silica's OH and of water with Al–CH₃, with zero-point terms added, r²SCAN+rVV10 was off by 0.27 eV on average (31% of their mean size), and too low in 2. On the same structures the error was 0.26 eV (30%) in HSE06-D3(BJ), 0.28 eV (33%) in rev-vdW-DF2, 0.48 eV (56%) in RPBE. Of 5 differences over 0.3 eV between those cases, r²SCAN+rVV10 had the right sign in 3, and was off by 0.45 eV (55%) on average. One reference was measured in supercritical CO₂, and one is our slope through two measured rates. No barrier of a metal precursor, or on a nitride, was checked. As a rough test of energies, one molecule's ligand exchanges in r²SCAN+rVV10 released this share of a whole cycle's measured heat, which includes the film's condensation: 72% for Al₂O₃. These checks, and any counts of repeated searches, are from calculations in our DFT code, another code. On our DFT code's structures for 81 cases, VASP's barriers and energies differed from that code's by a mean 0.016 eV in r²SCAN+rVV10 (1.4% of their mean size), by 0.009 eV or less in HSE06-D3(BJ) and RPBE (under 1%), and by 0.031 eV in rev-vdW-DF2 (3%). In the 38 quickest of 64 cases that were repeated whole, r²SCAN+rVV10's values differed by a median 0.013 eV (1%). But three of those searches ended with another path or site, and had values up to fourfold, or 1.5 eV, apart. RPBE has no dispersion term, so can put a state that dispersion binds, as it does a large adsorbed molecule, far too high. The methods' agreement is therefore also counted without it."], "members": [{"member": "H₂O", "note": "Its own record lists a doubt.", "r²SCAN+rVV10": -0.34, "HSE06-D3(BJ)": -0.13, "rev-vdW-DF2": -0.21, "RPBE": 0.32}, {"member": "NH₃", "note": "Its own record lists a doubt.", "r²SCAN+rVV10": -0.26, "HSE06-D3(BJ)": -0.11, "rev-vdW-DF2": -0.2, "RPBE": 0.38}], "agreement": {"margin": 0.03, "all methods but RPBE": {"on_each_member's_sign": {"agree": 2, "disagree": 0}, "on_each_pair's_order": {"agree": 0, "disagree": 0, "too_close_to_tell": 1}}, "all methods": {"on_each_member's_sign": {"agree": 0, "disagree": 2}, "on_each_pair's_order": {"agree": 0, "disagree": 0, "too_close_to_tell": 1}}, "HSE06-D3(BJ) against r²SCAN+rVV10": {"on_each_member's_sign": {"agree": 2, "disagree": 0}, "on_each_pair's_order": {"agree": 0, "disagree": 0, "too_close_to_tell": 1}, "mean_difference": 0.18, "mean_absolute_difference_as_percent_of_the_mean_size": 60.0, "mean_absolute_difference_in_changes_between_members_as_percent_of_their_mean_size": 75.0}, "rev-vdW-DF2 against r²SCAN+rVV10": {"on_each_member's_sign": {"agree": 2, "disagree": 0}, "on_each_pair's_order": {"agree": 0, "disagree": 0, "too_close_to_tell": 1}, "mean_difference": 0.095, "mean_absolute_difference_as_percent_of_the_mean_size": 31.7, "mean_absolute_difference_in_changes_between_members_as_percent_of_their_mean_size": 87.5}, "RPBE against r²SCAN+rVV10": {"on_each_member's_sign": {"agree": 0, "disagree": 2}, "on_each_pair's_order": {"agree": 1, "disagree": 0}, "mean_difference": 0.65, "mean_absolute_difference_as_percent_of_the_mean_size": 216.7, "mean_absolute_difference_in_changes_between_members_as_percent_of_their_mean_size": 25.0}}}, {"quantity": "the adsorption energy, in eV", "methods_and_checks": ["Plane-wave PAW DFT on slabs in VASP 6.6.1, with no zero-point terms. A learned potential proposed the structures, r²SCAN+rVV10 converged them, and any other method is a single point on those. This sort of step missed our check against measurements. Against 4 measured apparent activation energies, of silanes with silica's OH and of water with Al–CH₃, with zero-point terms added, r²SCAN+rVV10 was off by 0.27 eV on average (31% of their mean size), and too low in 2. On the same structures the error was 0.26 eV (30%) in HSE06-D3(BJ), 0.28 eV (33%) in rev-vdW-DF2, 0.48 eV (56%) in RPBE. Of 5 differences over 0.3 eV between those cases, r²SCAN+rVV10 had the right sign in 3, and was off by 0.45 eV (55%) on average. One reference was measured in supercritical CO₂, and one is our slope through two measured rates. No barrier of a metal precursor, or on a nitride, was checked. As a rough test of energies, one molecule's ligand exchanges in r²SCAN+rVV10 released this share of a whole cycle's measured heat, which includes the film's condensation: 72% for Al₂O₃. These checks, and any counts of repeated searches, are from calculations in our DFT code, another code. On our DFT code's structures for 81 cases, VASP's barriers and energies differed from that code's by a mean 0.016 eV in r²SCAN+rVV10 (1.4% of their mean size), by 0.009 eV or less in HSE06-D3(BJ) and RPBE (under 1%), and by 0.031 eV in rev-vdW-DF2 (3%). In the 38 quickest of 64 cases that were repeated whole, r²SCAN+rVV10's values differed by a median 0.013 eV (1%). But three of those searches ended with another path or site, and had values up to fourfold, or 1.5 eV, apart. RPBE has no dispersion term, so can put a state that dispersion binds, as it does a large adsorbed molecule, far too high. The methods' agreement is therefore also counted without it."], "members": [{"member": "H₂O", "note": "Its own record lists a doubt.", "r²SCAN+rVV10": -0.79, "HSE06-D3(BJ)": -0.76, "rev-vdW-DF2": -0.75, "RPBE": -0.4}, {"member": "NH₃", "note": "Its own record lists a doubt.", "r²SCAN+rVV10": -0.74, "HSE06-D3(BJ)": -0.61, "rev-vdW-DF2": -0.68, "RPBE": -0.21}], "agreement": {"margin": 0.03, "all methods but RPBE": {"on_each_member's_sign": {"agree": 2, "disagree": 0}, "on_each_pair's_order": {"agree": 1, "disagree": 0}}, "all methods": {"on_each_member's_sign": {"agree": 2, "disagree": 0}, "on_each_pair's_order": {"agree": 1, "disagree": 0}}, "HSE06-D3(BJ) against r²SCAN+rVV10": {"on_each_member's_sign": {"agree": 2, "disagree": 0}, "on_each_pair's_order": {"agree": 1, "disagree": 0}, "mean_difference": 0.08, "mean_absolute_difference_as_percent_of_the_mean_size": 10.5, "mean_absolute_difference_in_changes_between_members_as_percent_of_their_mean_size": 200.0}, "rev-vdW-DF2 against r²SCAN+rVV10": {"on_each_member's_sign": {"agree": 2, "disagree": 0}, "on_each_pair's_order": {"agree": 1, "disagree": 0}, "mean_difference": 0.05, "mean_absolute_difference_as_percent_of_the_mean_size": 6.5, "mean_absolute_difference_in_changes_between_members_as_percent_of_their_mean_size": 40.0}, "RPBE against r²SCAN+rVV10": {"on_each_member's_sign": {"agree": 2, "disagree": 0}, "on_each_pair's_order": {"agree": 1, "disagree": 0}, "mean_difference": 0.46, "mean_absolute_difference_as_percent_of_the_mean_size": 60.1, "mean_absolute_difference_in_changes_between_members_as_percent_of_their_mean_size": 280.0}}}, {"quantity": "the reaction energy, in eV", "methods_and_checks": ["Plane-wave PAW DFT on slabs in VASP 6.6.1, with no zero-point terms. A learned potential proposed the structures, r²SCAN+rVV10 converged them, and any other method is a single point on those. This sort of step missed our check against measurements. Against 4 measured apparent activation energies, of silanes with silica's OH and of water with Al–CH₃, with zero-point terms added, r²SCAN+rVV10 was off by 0.27 eV on average (31% of their mean size), and too low in 2. On the same structures the error was 0.26 eV (30%) in HSE06-D3(BJ), 0.28 eV (33%) in rev-vdW-DF2, 0.48 eV (56%) in RPBE. Of 5 differences over 0.3 eV between those cases, r²SCAN+rVV10 had the right sign in 3, and was off by 0.45 eV (55%) on average. One reference was measured in supercritical CO₂, and one is our slope through two measured rates. No barrier of a metal precursor, or on a nitride, was checked. As a rough test of energies, one molecule's ligand exchanges in r²SCAN+rVV10 released this share of a whole cycle's measured heat, which includes the film's condensation: 72% for Al₂O₃. These checks, and any counts of repeated searches, are from calculations in our DFT code, another code. On our DFT code's structures for 81 cases, VASP's barriers and energies differed from that code's by a mean 0.016 eV in r²SCAN+rVV10 (1.4% of their mean size), by 0.009 eV or less in HSE06-D3(BJ) and RPBE (under 1%), and by 0.031 eV in rev-vdW-DF2 (3%). In the 38 quickest of 64 cases that were repeated whole, r²SCAN+rVV10's values differed by a median 0.013 eV (1%). But three of those searches ended with another path or site, and had values up to fourfold, or 1.5 eV, apart. RPBE has no dispersion term, so can put a state that dispersion binds, as it does a large adsorbed molecule, far too high. The methods' agreement is therefore also counted without it."], "members": [{"member": "H₂O", "note": "Its own record lists a doubt.", "r²SCAN+rVV10": -1.59, "HSE06-D3(BJ)": -1.38, "rev-vdW-DF2": -1.49, "RPBE": -1.2}, {"member": "NH₃", "note": "Its own record lists a doubt.", "r²SCAN+rVV10": -0.99, "HSE06-D3(BJ)": -0.85, "rev-vdW-DF2": -0.94, "RPBE": -0.61}], "agreement": {"margin": 0.03, "all methods but RPBE": {"on_each_member's_sign": {"agree": 2, "disagree": 0}, "on_each_pair's_order": {"agree": 1, "disagree": 0}}, "all methods": {"on_each_member's_sign": {"agree": 2, "disagree": 0}, "on_each_pair's_order": {"agree": 1, "disagree": 0}}, "HSE06-D3(BJ) against r²SCAN+rVV10": {"on_each_member's_sign": {"agree": 2, "disagree": 0}, "on_each_pair's_order": {"agree": 1, "disagree": 0}, "mean_difference": 0.175, "mean_absolute_difference_as_percent_of_the_mean_size": 13.6, "mean_absolute_difference_in_changes_between_members_as_percent_of_their_mean_size": 11.7}, "rev-vdW-DF2 against r²SCAN+rVV10": {"on_each_member's_sign": {"agree": 2, "disagree": 0}, "on_each_pair's_order": {"agree": 1, "disagree": 0}, "mean_difference": 0.075, "mean_absolute_difference_as_percent_of_the_mean_size": 5.8, "mean_absolute_difference_in_changes_between_members_as_percent_of_their_mean_size": 8.3}, "RPBE against r²SCAN+rVV10": {"on_each_member's_sign": {"agree": 2, "disagree": 0}, "on_each_pair's_order": {"agree": 1, "disagree": 0}, "mean_difference": 0.385, "mean_absolute_difference_as_percent_of_the_mean_size": 29.8, "mean_absolute_difference_in_changes_between_members_as_percent_of_their_mean_size": 1.7}}}]}